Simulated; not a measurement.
{"formula": "PdCu2Zn2", "space_group": "Immm", "property": "orbital make-up of the electronic states", "method": {"name": "r²SCAN, with Löwdin's projections of the states", "program": "our DFT code", "known_error": "In our tests on 61 crystals, our DFT code and VASP agreed within 0.05 eV on a centre and 1 point on a share nine times in ten, but another choice of orbitals often changes a share by 10 to 60% of itself, and typically moves a centre by 0.1 eV, or by 0.3 for an early metal's d and 0.7 for a metal's p."}, "notes": ["Our DFT code projects the states on free atoms' orbitals, made orthogonal by Löwdin's method, and our own script averages over energy, so counts and shares are approximate.", "A shell's centre is the mean energy of the middle 80% of its filled states, over all its element's atoms, and its marks are the means around their 10% and 90% points. Its count includes its share of the bonds, so a formally empty shell has one too.", "In our tests against measurement (in arXiv:1505.05245 and arXiv:2007.11150), r²SCAN put the d states of Zn and Cd 1.6 to 3.2 eV too high.", "Energies are from the Fermi level, and states are counted down to −12 eV, or −17 for Zn 3d. A shell may have gaps between its marks, so its centre is a mean and needn't be a level. Weight in a distant band can pull a mark far out, and the centre too.", "Densities of states are of both spins, and are converged to about 5%, except beside narrow peaks and in dips. Those at the Fermi level are averaged over about 0.1 eV, so beside a steep edge they take in its tail."], "caution": "Some of these results are doubtful; see the notes after them.", "values": {"filled_shells": {"Pd 4d": {"electrons_per_atom": 9.5, "centre_eV": -3.11, "lower_mark_eV": -5.2, "upper_mark_eV": -1.6}, "Cu 3d": {"electrons_per_atom": 9.8, "centre_eV": -3.07, "lower_mark_eV": -4.3, "upper_mark_eV": -2.1}, "Zn 3d": {"electrons_per_atom": 10.0, "centre_eV": -7.6, "lower_mark_eV": -8.1, "upper_mark_eV": -6.9}}, "states_at_the_fermi_level_per_eV_per_atom": 0.34, "mean_states_per_eV_per_atom_in_ranges_from_the_fermi_level": {"−1.5 to 0 eV": 0.35, "−0.3 to 0 eV": 0.31, "0 to 0.3 eV": 0.32, "0 to 1.5 eV": 0.25}, "shares_at_the_fermi_level_percent": {"Pd 4d": 20, "Cu 3d": 11, "Zn 3d": 1, "the rest": 68}, "states_at_the_fermi_level_per_eV_per_atom_of_its_element": {"Pd 4d": 0.34, "Cu 3d": 0.096, "Zn 3d": 0.007}}, "structure": {"cell": {"a": 2.682, "b": 4.086, "c": 11.869}, "sites": [["Pd", "2a", 0, 0, 0], ["Cu", "4j", 0.5, 0, 0.2146], ["Zn", "4i", 0, 0, 0.3971]], "relaxed_in": "r²SCAN", "starting_structure": "a calculated one from the Alexandria database"}, "ground_state": {"method": "r²SCAN", "program": "our DFT code", "energy_above_hull_meV_per_atom": 88, "magnetic_order": "none"}, "notes_on_the_results": {"notes": ["Within 1.5 eV of the Fermi level the density of states, per eV and atom and averaged over about 0.1 eV, is highest (0.64) at the lower end of that range. Within 1.5 eV of the Fermi level it is lowest (0.19) at +1.45 eV.", "The rest of the states lies in shells that aren't named, such as most elements' outer s, or in no orbital, as between the atoms. At the Fermi level it is so large that the named shells are a poor description. Most metals' empty p shells aren't projected on, so their neighbours' counts and shares take in part of that weight.", "The remaining notes are on the crystal's structure and ground state.", "The crystal's relaxation began in space group C2/m with 5 atoms in the primitive cell, and ended within 0.03 Å of the higher symmetry of space group Immm."]}, "run_times": {"this_property": ["Our DFT code, r²SCAN single point with density of states (5 atoms, 1,053 k-points, 7,225-point k-mesh for the density of states): 27 s on 16 vCPUs (AMD EPYC)."]}}